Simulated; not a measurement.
{"material": "amorphous Dy₀.₉Zr₀.₁O₁.₅₅ on InSb", "family": "amorphous insulators on silicon, germanium and other cubic channels", "design": {"channel": "InSb", "host": "Dy", "guest": "Zr", "share": 0.1, "nitrogen": 0}, "what": "one periodic stack of amorphous Dy₀.₉Zr₀.₁O₁.₅₅ and InSb(001), with two interfaces", "formula": "Dy60In48Zr7O116Sb40", "method": "A stack is periodic, with two abrupt interfaces on InSb(001), and has no native oxide, interlayer, hydrogen or fixed charge. Both of the channel's faces end in In. The insulator has just enough extra anions to take the electrons of the faces' cut bonds. The insulator was melted and quenched between the faces by the learned potential PET-MAD, with every mass set to 25 u, under restraints that keep the channel whole, its back bonds free of anions, the anions apart and the film unpolarised. Then r²SCAN relaxed it for up to about eight steps at one k-point, with the channel's inner planes held, and lined up the two sides by the potentials at their atoms. The insulator's edges are medians over 6 cells of the glass alone, which PET-MAD quenched and r²SCAN relaxed. They are from PBE0 with 1/ε∞ of exact exchange, in one snapshot of PET-MAD's zero-point and 300 K vibrations. The channel's edges are HSE06's at r²SCAN's lattice, with the valence edge raised as spin–orbit coupling raises r²SCAN's. The code is our DFT code, but for the channel's lattice and spin–orbit shift and the glass's ε∞, which are VASP's.", "check_against_measurements": {"summary": "This method failed its check, against internal photoemission from one group on 12 channels and photoemission from seven groups on silicon. Between channels, a change in the insulator's conduction edge over the channel's valence edge was 0.68 eV off (root mean square), where 0.5 was allowed and predicting no change gives 0.70. A change of insulator was 0.69 eV off for electrons, against 0.64, and 0.87 for holes, against 0.92. Without silica, both were about twice as far off as predicting no change. Against internal photoemission, the conduction edges of insulators other than silica lay 0.5 eV too low on silicon, on average, and 0.5 eV too high on germanium. Barriers for holes were 0.7 eV too high on average, and Al₂O₃'s and HfO₂'s on silicon 0.9 to 2.3 eV too high. Nine of the alloy channels weren't compared, SiGe among them. The channel's gap, which the barrier for electrons subtracts, is unchecked, as are the density, the permittivity and the bonds.", "properties": {}}, "known_limit": "Where our DFT code holds a lanthanide's 4f shell in the core, it uses pslibrary's PAW files with an added f projector. That projector was set by agreement with VASP, so a repeat in VASP isn't wholly independent.", "caveats": ["The potential feels no long-range field, and it sets where the ions near the interface end up, and so the interface's dipole. Melting eight pairs again in r²SCAN moved their mean barriers by up to 0.7 eV, and the standard errors leave that out.", "A stack has a gap if r²SCAN gives it over 0.3 eV at its one k-point. The others are averaged in, and the mean is unsound if they are the majority.", "The learned potential treated Dy as Y. DFT has Dy with its 4f shell in the core, so the edges leave out any 4f levels.", "By our own rule, a cell is partly crystallised if its cations' strongest Bragg peak is over half a perfect crystal's. Glassy ones have 0.15 to 0.4 of it, and some lie between.", "The hybrid's gaps of these glasses can miss those of real films by about 2 eV either way. Silica's is 9.9 eV against a measured 8.9 (Afanas'ev and Stesmans, 2000)."], "caution": "Some of these results are doubtful; see the notes after them.", "this_stack": {"electron_barrier_ev": 2.811, "hole_barrier_ev": 2.512, "r2scan_gap_at_one_k_point_ev": 1.047}, "mean_of_all_stacks": {"electron_barrier_ev": 2.886, "hole_barrier_ev": 2.437, "percent_with_a_gap": 100.0}, "partly_crystallised": false, "strongest_bragg_peak_of_the_cations": 0.182, "mean_atom_of_the_channel_faces": {"bonds_to_insulator_anions": 2.312, "bonds_to_insulator_cations": 0.125, "bonds_along_the_face": 0.0, "share_with_under_four_bonds": 0.125}, "largest_force_left_ev_angstrom": 0.07, "quench_ps": 13.8, "structure_from_learned_potential": {"lattice_angstrom": [[13.113, 0.0, 0.0], [0.0, 13.113, 0.0], [0.0, 0.0, 34.649]], "sites_fractional": [["In", 0.9955, 0.003, 0.4712], ["In", 0.2354, 0.3012, 0.4948], ["In", 0.9738, 0.5205, 0.4679], ["In", 0.2952, 0.7923, 0.4721], ["In", 0.472, 0.9966, 0.4583], ["In", 0.813, 0.2896, 0.4777], ["In", 0.4813, 0.4709, 0.4683], ["In", 0.782, 0.8095, 0.4799], ["Sb", 0.1261, 0.3928, 0.4318], ["Sb", 0.3461, 0.1448, 0.4269], ["Sb", 0.131, 0.8773, 0.4289], ["Sb", 0.3816, 0.6299, 0.4261], ["Sb", 0.6394, 0.3639, 0.4308], ["Sb", 0.8852, 0.1385, 0.4243], ["Sb", 0.63, 0.8801, 0.4267], ["Sb", 0.8562, 0.6528, 0.4257], ["In", 0.0123, 0.2609, 0.3789], ["In", 0.2525, 0.0048, 0.3781], ["In", 0.0039, 0.7524, 0.3789], ["In", 0.2536, 0.5035, 0.3792], ["In", 0.4973, 0.2428, 0.381], ["In", 0.7543, 0.0066, 0.379], ["In", 0.5068, 0.7524, 0.3783], ["In", 0.7458, 0.5005, 0.38], ["Sb", 0.125, 0.125, 0.3311], ["Sb", 0.375, 0.375, 0.3311], ["Sb", 0.125, 0.625, 0.3311], ["Sb", 0.375, 0.875, 0.3311], ["Sb", 0.625, 0.125, 0.3311], ["Sb", 0.875, 0.375, 0.3311], ["Sb", 0.625, 0.625, 0.3311], ["Sb", 0.875, 0.875, 0.3311], ["In", 0.0, 0.0, 0.2838], ["In", 0.25, 0.25, 0.2838], ["In", 0.0, 0.5, 0.2838], ["In", 0.25, 0.75, 0.2838], ["In", 0.5, 0.0, 0.2838], ["In", 0.75, 0.25, 0.2838], ["In", 0.5, 0.5, 0.2838], ["In", 0.75, 0.75, 0.2838], ["Sb", 0.125, 0.375, 0.2365], ["Sb", 0.375, 0.125, 0.2365], ["Sb", 0.125, 0.875, 0.2365], ["Sb", 0.375, 0.625, 0.2365], ["Sb", 0.625, 0.375, 0.2365], ["Sb", 0.875, 0.125, 0.2365], ["Sb", 0.625, 0.875, 0.2365], ["Sb", 0.875, 0.625, 0.2365], ["In", 0.0, 0.25, 0.1892], ["In", 0.25, 0.0, 0.1892], ["In", 0.0, 0.75, 0.1892], ["In", 0.25, 0.5, 0.1892], ["In", 0.5, 0.25, 0.1892], ["In", 0.75, 0.0, 0.1892], ["In", 0.5, 0.75, 0.1892], ["In", 0.75, 0.5, 0.1892], ["Sb", 0.125, 0.125, 0.1419], ["Sb", 0.375, 0.375, 0.1419], ["Sb", 0.125, 0.625, 0.1419], ["Sb", 0.375, 0.875, 0.1419], ["Sb", 0.625, 0.125, 0.1419], ["Sb", 0.875, 0.375, 0.1419], ["Sb", 0.625, 0.625, 0.1419], ["Sb", 0.875, 0.875, 0.1419], ["In", 0.9924, 0.0046, 0.0918], ["In", 0.2478, 0.256, 0.0917], ["In", 0.0013, 0.4983, 0.0924], ["In", 0.2541, 0.7472, 0.0922], ["In", 0.5067, 0.9897, 0.0921], ["In", 0.7527, 0.2498, 0.0931], ["In", 0.4965, 0.4988, 0.093], ["In", 0.7479, 0.7563, 0.0924], ["Sb", 0.1271, 0.3828, 0.0394], ["Sb", 0.3658, 0.1114, 0.0469], ["Sb", 0.1087, 0.863, 0.0465], ["Sb", 0.3709, 0.6187, 0.0435], ["Sb", 0.613, 0.3585, 0.0484], ["Sb", 0.8761, 0.1331, 0.0409], ["Sb", 0.6382, 0.8844, 0.0399], ["Sb", 0.8746, 0.627, 0.0464], ["In", 0.0079, 0.2528, 0.9877], ["In", 0.2042, 0.0132, 0.0019], ["In", 0.966, 0.7686, 0.9909], ["In", 0.2067, 0.5443, 0.9877], ["In", 0.497, 0.1978, 0.991], ["In", 0.7598, 0.0229, 0.981], ["In", 0.5494, 0.7039, 0.0068], ["In", 0.696, 0.5386, 0.0105], ["O", 0.9019, 0.9646, 0.7033], ["O", 0.9971, 0.5952, 0.5204], ["O", 0.9082, 0.6974, 0.8301], ["O", 0.4758, 0.1218, 0.5848], ["O", 0.5344, 0.7035, 0.9459], ["O", 0.8891, 0.8917, 0.8782], ["O", 0.1611, 0.3423, 0.6364], ["O", 0.1342, 0.932, 0.8845], ["Dy", 0.644, 0.0448, 0.6366], ["O", 0.7081, 0.2635, 0.8982], ["O", 0.6137, 0.5922, 0.661], ["O", 0.2642, 0.1212, 0.8799], ["O", 0.9219, 0.4334, 0.885], ["Dy", 0.3416, 0.9761, 0.8932], ["Dy", 0.4503, 0.2259, 0.5289], ["O", 0.7301, 0.4871, 0.952], ["O", 0.0496, 0.0548, 0.5222], ["O", 0.1341, 0.1321, 0.5938], ["O", 0.4875, 0.5021, 0.9158], ["O", 0.2792, 0.5071, 0.6667], ["O", 0.5782, 0.8504, 0.837], ["O", 0.3892, 0.7102, 0.6735], ["O", 0.3294, 0.2115, 0.6394], ["Dy", 0.9039, 0.2672, 0.7843], ["Dy", 0.2125, 0.1933, 0.9309], ["O", 0.8353, 0.2272, 0.8405], ["O", 0.5879, 0.9886, 0.7521], ["O", 0.1804, 0.9976, 0.7614], ["O", 0.5409, 0.8049, 0.5711], ["Dy", 0.7027, 0.3118, 0.9574], ["O", 0.0127, 0.4607, 0.6841], ["Dy", 0.7816, 0.2405, 0.6847], ["Dy", 0.4319, 0.5602, 0.6516], ["O", 0.3981, 0.0395, 0.7125], ["Dy", 0.705, 0.824, 0.5907], ["Dy", 0.6769, 0.5279, 0.7966], ["Dy", 0.3824, 0.6375, 0.9203], ["Dy", 0.4934, 0.973, 0.5518], ["Dy", 0.0731, 0.9645, 0.5813], ["Dy", 0.3033, 0.3439, 0.6841], ["O", 0.7538, 0.8139, 0.7161], ["O", 0.3429, 0.6901, 0.8032], ["Dy", 0.0115, 0.9603, 0.7536], ["Dy", 0.5109, 0.7246, 0.8061], ["O", 0.0744, 0.2929, 0.9283], ["O", 0.9906, 0.7921, 0.7332], ["O", 0.8424, 0.0947, 0.9256], ["Dy", 0.7933, 0.559, 0.6314], ["O", 0.7053, 0.0909, 0.696], ["Dy", 0.7945, 0.0462, 0.541], ["O", 0.3106, 0.9684, 0.8304], ["O", 0.6622, 0.9831, 0.5703], ["O", 0.8214, 0.7246, 0.6155], ["Dy", 0.8822, 0.0402, 0.8345], ["Dy", 0.5527, 0.4701, 0.5742], ["O", 0.002, 0.9103, 0.6325], ["Zr", 0.2327, 0.2561, 0.5907], ["O", 0.2531, 0.6786, 0.9601], ["O", 0.8913, 0.317, 0.7248], ["O", 0.8784, 0.3226, 0.9587], ["O", 0.5184, 0.9222, 0.6538], ["O", 0.3754, 0.3238, 0.5804], ["Dy", 0.4257, 0.808, 0.6202], ["O", 0.702, 0.5158, 0.7347], ["O", 0.9174, 0.3946, 0.4993], ["Dy", 0.6684, 0.0773, 0.9007], ["Dy", 0.6637, 0.6736, 0.7141], ["O", 0.4222, 0.8695, 0.4965], ["O", 0.374, 0.8117, 0.904], ["O", 0.3914, 0.3553, 0.4915], ["Dy", 0.1238, 0.5247, 0.6449], ["O", 0.6088, 0.3476, 0.8078], ["O", 0.8786, 0.9115, 0.9735], ["O", 0.4269, 0.8725, 0.7786], ["O", 0.9254, 0.3233, 0.5816], ["O", 0.7983, 0.2079, 0.5299], ["O", 0.2164, 0.5443, 0.7677], ["O", 0.1228, 0.5025, 0.8423], ["O", 0.5782, 0.3028, 0.5683], ["O", 0.3135, 0.5517, 0.8698], ["O", 0.0358, 0.8276, 0.9408], ["Dy", 0.1494, 0.0553, 0.8382], ["Dy", 0.8159, 0.8128, 0.9273], ["O", 0.2934, 0.7025, 0.5239], ["O", 0.8358, 0.8927, 0.7886], ["O", 0.2168, 0.2067, 0.8045], ["Dy", 0.4614, 0.691, 0.5352], ["O", 0.2538, 0.7477, 0.7319], ["O", 0.5133, 0.6523, 0.8653], ["O", 0.7404, 0.1792, 0.6228], ["O", 0.4543, 0.6142, 0.5912], ["Zr", 0.1891, 0.6908, 0.5664], ["O", 0.5064, 0.4032, 0.6369], ["O", 0.2615, 0.7354, 0.6122], ["Dy", 0.0085, 0.1943, 0.5577], ["Dy", 0.8882, 0.8039, 0.6742], ["O", 0.6201, 0.291, 0.721], ["O", 0.2922, 0.901, 0.6643], ["O", 0.813, 0.4192, 0.8056], ["O", 0.7185, 0.0109, 0.8456], ["Dy", 0.2959, 0.1318, 0.7547], ["O", 0.5076, 0.5407, 0.7897], ["Dy", 0.7447, 0.8323, 0.8378], ["O", 0.6696, 0.4859, 0.8609], ["O", 0.9392, 0.5558, 0.5991], ["O", 0.0912, 0.1054, 0.9685], ["Dy", 0.1966, 0.8096, 0.9283], ["Dy", 0.9562, 0.5057, 0.8272], ["Zr", 0.4095, 0.3649, 0.9286], ["O", 0.0087, 0.1121, 0.8734], ["O", 0.2616, 0.969, 0.9497], ["O", 0.5211, 0.1503, 0.6588], ["O", 0.1817, 0.2981, 0.7242], ["O", 0.5132, 0.7188, 0.7377], ["Dy", 0.9954, 0.9944, 0.9257], ["O", 0.1303, 0.3225, 0.5478], ["Dy", 0.0314, 0.8072, 0.8517], ["O", 0.1463, 0.5539, 0.5814], ["O", 0.4484, 0.4729, 0.7137], ["O", 0.5048, 0.0104, 0.8828], ["Zr", 0.481, 0.2543, 0.6163], ["Dy", 0.7609, 0.3088, 0.5842], ["O", 0.1321, 0.7407, 0.8002], ["O", 0.296, 0.4691, 0.9458], ["Zr", 0.2182, 0.6259, 0.8325], ["Dy", 0.3789, 0.0409, 0.6463], ["Dy", 0.4826, 0.3622, 0.7644], ["Dy", 0.0418, 0.2998, 0.6851], ["Dy", 0.4609, 0.4845, 0.8496], ["Dy", 0.4773, 0.8863, 0.7198], ["Dy", 0.1853, 0.3759, 0.7854], ["O", 0.6984, 0.6944, 0.7894], ["O", 0.0246, 0.3667, 0.7965], ["O", 0.7109, 0.4755, 0.5841], ["O", 0.7893, 0.7733, 0.5381], ["Dy", 0.8966, 0.0366, 0.6456], ["O", 0.9097, 0.0971, 0.774], ["O", 0.3566, 0.3792, 0.806], ["Dy", 0.8662, 0.7294, 0.7697], ["Dy", 0.6155, 0.4321, 0.6881], ["O", 0.8522, 0.9489, 0.4933], ["Dy", 0.5397, 0.1409, 0.7225], ["O", 0.4667, 0.3272, 0.8762], ["O", 0.3968, 0.2557, 0.7261], ["O", 0.1628, 0.7119, 0.8757], ["O", 0.6414, 0.1417, 0.9664], ["O", 0.6802, 0.93, 0.9325], ["O", 0.0749, 0.5168, 0.9521], ["Dy", 0.7589, 0.9709, 0.7382], ["Dy", 0.0092, 0.4519, 0.5568], ["O", 0.9213, 0.0544, 0.5807], ["Dy", 0.9096, 0.5005, 0.9429], ["O", 0.5365, 0.3321, 0.9612], ["Zr", 0.7165, 0.3412, 0.8472], ["Dy", 0.1594, 0.4424, 0.9035], ["Zr", 0.2425, 0.7637, 0.674], ["O", 0.7662, 0.9253, 0.637], ["Dy", 0.0998, 0.6596, 0.7429], ["Dy", 0.8758, 0.4868, 0.7201], ["O", 0.7668, 0.4024, 0.6615], ["Dy", 0.353, 0.2366, 0.8441], ["O", 0.7009, 0.7415, 0.891], ["O", 0.8794, 0.6707, 0.9502], ["O", 0.074, 0.7917, 0.5621], ["O", 0.5293, 0.5499, 0.5178], ["Dy", 0.5, 0.9916, 0.8136], ["Dy", 0.928, 0.6972, 0.5645], ["Dy", 0.2633, 0.8543, 0.7868], ["O", 0.371, 0.9404, 0.5917], ["O", 0.2865, 0.194, 0.5339], ["O", 0.8354, 0.634, 0.69], ["O", 0.9552, 0.5792, 0.7638], ["O", 0.2694, 0.3225, 0.8933], ["Dy", 0.3702, 0.6095, 0.7459], ["O", 0.936, 0.1873, 0.6653], ["O", 0.4384, 0.145, 0.7931], ["Dy", 0.55, 0.8309, 0.9013], ["O", 0.0281, 0.9483, 0.816], ["Dy", 0.919, 0.2472, 0.8993], ["Dy", 0.6332, 0.5886, 0.9099], ["O", 0.1144, 0.6735, 0.6762], ["O", 0.3624, 0.2261, 0.9556], ["O", 0.5163, 0.0841, 0.5052]]}, "structure_after_r2scan": {"lattice_angstrom": [[13.113, 0.0, 0.0], [0.0, 13.113, 0.0], [0.0, 0.0, 34.649]], "sites_fractional": [["In", 0.9944, 0.9961, 0.4697], ["In", 0.2285, 0.3015, 0.4983], ["In", 0.9619, 0.5089, 0.4705], ["In", 0.2987, 0.7857, 0.4738], ["In", 0.4694, 0.9919, 0.4604], ["In", 0.8106, 0.2754, 0.4778], ["In", 0.4772, 0.4668, 0.4714], ["In", 0.7835, 0.7977, 0.4811], ["Sb", 0.1229, 0.3919, 0.434], ["Sb", 0.3453, 0.141, 0.4275], ["Sb", 0.1346, 0.8723, 0.4296], ["Sb", 0.3826, 0.6255, 0.4269], ["Sb", 0.6359, 0.3605, 0.4327], ["Sb", 0.8867, 0.134, 0.4229], ["Sb", 0.6294, 0.8777, 0.4285], ["Sb", 0.8547, 0.6457, 0.426], ["In", 0.0128, 0.2614, 0.3789], ["In", 0.2514, 0.0027, 0.378], ["In", 0.0027, 0.7501, 0.3796], ["In", 0.2514, 0.5022, 0.3799], ["In", 0.4956, 0.2413, 0.3812], ["In", 0.7515, 0.0036, 0.3791], ["In", 0.5067, 0.7517, 0.3789], ["In", 0.7417, 0.4959, 0.3801], ["Sb", 0.125, 0.125, 0.3311], ["Sb", 0.375, 0.375, 0.3311], ["Sb", 0.125, 0.625, 0.3311], ["Sb", 0.375, 0.875, 0.3311], ["Sb", 0.625, 0.125, 0.3311], ["Sb", 0.875, 0.375, 0.3311], ["Sb", 0.625, 0.625, 0.3311], ["Sb", 0.875, 0.875, 0.3311], ["In", 0.0, 0.0, 0.2838], ["In", 0.25, 0.25, 0.2838], ["In", 0.0, 0.5, 0.2838], ["In", 0.25, 0.75, 0.2838], ["In", 0.5, 0.0, 0.2838], ["In", 0.75, 0.25, 0.2838], ["In", 0.5, 0.5, 0.2838], ["In", 0.75, 0.75, 0.2838], ["Sb", 0.125, 0.375, 0.2365], ["Sb", 0.375, 0.125, 0.2365], ["Sb", 0.125, 0.875, 0.2365], ["Sb", 0.375, 0.625, 0.2365], ["Sb", 0.625, 0.375, 0.2365], ["Sb", 0.875, 0.125, 0.2365], ["Sb", 0.625, 0.875, 0.2365], ["Sb", 0.875, 0.625, 0.2365], ["In", 0.0, 0.25, 0.1892], ["In", 0.25, 0.0, 0.1892], ["In", 0.0, 0.75, 0.1892], ["In", 0.25, 0.5, 0.1892], ["In", 0.5, 0.25, 0.1892], ["In", 0.75, 0.0, 0.1892], ["In", 0.5, 0.75, 0.1892], ["In", 0.75, 0.5, 0.1892], ["Sb", 0.125, 0.125, 0.1419], ["Sb", 0.375, 0.375, 0.1419], ["Sb", 0.125, 0.625, 0.1419], ["Sb", 0.375, 0.875, 0.1419], ["Sb", 0.625, 0.125, 0.1419], ["Sb", 0.875, 0.375, 0.1419], ["Sb", 0.625, 0.625, 0.1419], ["Sb", 0.875, 0.875, 0.1419], ["In", 0.9937, 0.0027, 0.0918], ["In", 0.2474, 0.2565, 0.0916], ["In", 0.0022, 0.4954, 0.0932], ["In", 0.2532, 0.748, 0.0927], ["In", 0.5029, 0.993, 0.093], ["In", 0.7557, 0.2476, 0.0933], ["In", 0.4977, 0.5015, 0.0946], ["In", 0.7428, 0.758, 0.0933], ["Sb", 0.1245, 0.3815, 0.0395], ["Sb", 0.3613, 0.1091, 0.0471], ["Sb", 0.1051, 0.8578, 0.0464], ["Sb", 0.3654, 0.6121, 0.0443], ["Sb", 0.6045, 0.351, 0.0504], ["Sb", 0.8758, 0.1291, 0.0409], ["Sb", 0.6368, 0.8899, 0.04], ["Sb", 0.8746, 0.6302, 0.0476], ["In", 0.0039, 0.2504, 0.987], ["In", 0.1997, 0.0098, 0.0021], ["In", 0.9628, 0.7626, 0.9888], ["In", 0.1987, 0.5401, 0.9868], ["In", 0.4903, 0.1886, 0.9898], ["In", 0.7622, 0.0207, 0.979], ["In", 0.5084, 0.7389, 0.0069], ["In", 0.7272, 0.4995, 0.0162], ["O", 0.8968, 0.9562, 0.7059], ["O", 0.9745, 0.5833, 0.5233], ["O", 0.9024, 0.694, 0.8316], ["O", 0.4776, 0.1131, 0.5871], ["O", 0.5328, 0.6978, 0.95], ["O", 0.8883, 0.8873, 0.8787], ["O", 0.1511, 0.3293, 0.6379], ["O", 0.1336, 0.9285, 0.8861], ["Dy", 0.6399, 0.0429, 0.6371], ["O", 0.7077, 0.2552, 0.8974], ["O", 0.6091, 0.5872, 0.6617], ["O", 0.2608, 0.1152, 0.8801], ["O", 0.9034, 0.4229, 0.8835], ["Dy", 0.338, 0.9713, 0.8943], ["Dy", 0.443, 0.2206, 0.5307], ["O", 0.724, 0.4811, 0.956], ["O", 0.0268, 0.0476, 0.5234], ["O", 0.1246, 0.1203, 0.594], ["O", 0.4846, 0.4967, 0.917], ["O", 0.2715, 0.4911, 0.6665], ["O", 0.5735, 0.8459, 0.8374], ["O", 0.3819, 0.6919, 0.6774], ["O", 0.3218, 0.1995, 0.6412], ["Dy", 0.9076, 0.2597, 0.7858], ["Dy", 0.2065, 0.1886, 0.9302], ["O", 0.8333, 0.2188, 0.8405], ["O", 0.5784, 0.9812, 0.7525], ["O", 0.1771, 0.9912, 0.7641], ["O", 0.5412, 0.7982, 0.5739], ["Dy", 0.696, 0.3008, 0.9556], ["O", 0.0098, 0.4536, 0.6879], ["Dy", 0.7752, 0.2369, 0.6857], ["Dy", 0.4229, 0.5465, 0.6524], ["O", 0.3915, 0.0375, 0.7142], ["Dy", 0.7047, 0.8204, 0.5933], ["Dy", 0.6736, 0.5256, 0.7985], ["Dy", 0.3785, 0.631, 0.9192], ["Dy", 0.4939, 0.9653, 0.5539], ["Dy", 0.0621, 0.959, 0.5812], ["Dy", 0.2931, 0.3295, 0.6843], ["O", 0.7516, 0.804, 0.7173], ["O", 0.3397, 0.6833, 0.8043], ["Dy", 0.0079, 0.9519, 0.7557], ["Dy", 0.5063, 0.7194, 0.8066], ["O", 0.0677, 0.2893, 0.9282], ["O", 0.9869, 0.7826, 0.734], ["O", 0.8422, 0.0915, 0.9281], ["Dy", 0.7936, 0.5514, 0.6343], ["O", 0.7008, 0.0858, 0.6967], ["Dy", 0.7988, 0.029, 0.5392], ["O", 0.3076, 0.9598, 0.8321], ["O", 0.6642, 0.9779, 0.571], ["O", 0.8196, 0.7173, 0.6179], ["Dy", 0.8822, 0.0318, 0.835], ["Dy", 0.5524, 0.4662, 0.5765], ["O", 0.9995, 0.9014, 0.6342], ["Zr", 0.2236, 0.2438, 0.5926], ["O", 0.2521, 0.6736, 0.9616], ["O", 0.8891, 0.3064, 0.7264], ["O", 0.872, 0.3207, 0.9595], ["O", 0.5209, 0.9168, 0.6556], ["O", 0.3674, 0.3103, 0.5835], ["Dy", 0.4275, 0.799, 0.6236], ["O", 0.6935, 0.5124, 0.7368], ["O", 0.9106, 0.3811, 0.5017], ["Dy", 0.6604, 0.0685, 0.8996], ["Dy", 0.6569, 0.6674, 0.7151], ["O", 0.4221, 0.8653, 0.4992], ["O", 0.3734, 0.8064, 0.9065], ["O", 0.3848, 0.3545, 0.4955], ["Dy", 0.1141, 0.5168, 0.6458], ["O", 0.6053, 0.3459, 0.8098], ["O", 0.8772, 0.9046, 0.9732], ["O", 0.4181, 0.8645, 0.7794], ["O", 0.9155, 0.318, 0.5841], ["O", 0.8018, 0.193, 0.5306], ["O", 0.2141, 0.5367, 0.7693], ["O", 0.1156, 0.4994, 0.8443], ["O", 0.5688, 0.3003, 0.5673], ["O", 0.3095, 0.5406, 0.8702], ["O", 0.0319, 0.8172, 0.9385], ["Dy", 0.147, 0.0481, 0.838], ["Dy", 0.8128, 0.8073, 0.9262], ["O", 0.293, 0.6996, 0.5263], ["O", 0.8339, 0.891, 0.7884], ["O", 0.2129, 0.2016, 0.806], ["Dy", 0.4601, 0.6863, 0.5376], ["O", 0.2472, 0.7404, 0.7339], ["O", 0.5074, 0.6504, 0.8686], ["O", 0.715, 0.1931, 0.6258], ["O", 0.4491, 0.6092, 0.593], ["Zr", 0.1898, 0.6875, 0.5689], ["O", 0.5056, 0.3951, 0.6376], ["O", 0.2611, 0.7325, 0.615], ["Dy", 0.9957, 0.1888, 0.5593], ["Dy", 0.8864, 0.7939, 0.6766], ["O", 0.6128, 0.2874, 0.7228], ["O", 0.3115, 0.8864, 0.6704], ["O", 0.8108, 0.4136, 0.8046], ["O", 0.7189, 0.0017, 0.8471], ["Dy", 0.289, 0.1285, 0.7551], ["O", 0.5054, 0.5371, 0.7917], ["Dy", 0.7404, 0.8272, 0.8375], ["O", 0.6681, 0.4822, 0.8628], ["O", 0.9437, 0.5488, 0.6047], ["O", 0.0885, 0.0994, 0.9687], ["Dy", 0.1959, 0.8043, 0.929], ["Dy", 0.9521, 0.5005, 0.8271], ["Zr", 0.4048, 0.3595, 0.9292], ["O", 0.0057, 0.1039, 0.8746], ["O", 0.2602, 0.96, 0.9514], ["O", 0.5132, 0.143, 0.661], ["O", 0.1749, 0.2836, 0.7256], ["O", 0.5087, 0.7149, 0.7393], ["Dy", 0.9956, 0.9879, 0.9252], ["O", 0.121, 0.3151, 0.5506], ["Dy", 0.0298, 0.798, 0.8538], ["O", 0.1414, 0.5513, 0.5816], ["O", 0.4477, 0.4718, 0.7148], ["O", 0.5016, 0.0039, 0.8834], ["Zr", 0.478, 0.2467, 0.6176], ["Dy", 0.7511, 0.2992, 0.581], ["O", 0.1255, 0.7288, 0.8014], ["O", 0.2919, 0.4651, 0.9462], ["Zr", 0.2154, 0.6178, 0.8322], ["Dy", 0.3786, 0.0335, 0.6477], ["Dy", 0.4808, 0.3609, 0.7646], ["Dy", 0.0337, 0.2914, 0.6868], ["Dy", 0.4584, 0.4764, 0.8504], ["Dy", 0.4635, 0.8814, 0.7199], ["Dy", 0.1842, 0.3676, 0.7855], ["O", 0.6938, 0.6918, 0.7912], ["O", 0.0244, 0.3632, 0.7981], ["O", 0.7103, 0.4654, 0.5871], ["O", 0.7953, 0.7789, 0.5411], ["Dy", 0.895, 0.0255, 0.6487], ["O", 0.9276, 0.0937, 0.7776], ["O", 0.355, 0.3729, 0.8073], ["Dy", 0.8626, 0.7226, 0.7707], ["Dy", 0.6119, 0.4284, 0.6891], ["O", 0.852, 0.9386, 0.4895], ["Dy", 0.5333, 0.1356, 0.724], ["O", 0.463, 0.3206, 0.8776], ["O", 0.3914, 0.2533, 0.7277], ["O", 0.1685, 0.7077, 0.8763], ["O", 0.6368, 0.1355, 0.9661], ["O", 0.6777, 0.9243, 0.9319], ["O", 0.0684, 0.5119, 0.9504], ["Dy", 0.7485, 0.9585, 0.7375], ["Dy", 0.0019, 0.4447, 0.5596], ["O", 0.9123, 0.0455, 0.5838], ["Dy", 0.9046, 0.4924, 0.9404], ["O", 0.5313, 0.3252, 0.9625], ["Zr", 0.7186, 0.3384, 0.8471], ["Dy", 0.1605, 0.4389, 0.903], ["Zr", 0.241, 0.7544, 0.6761], ["O", 0.7624, 0.9216, 0.6396], ["Dy", 0.0941, 0.6483, 0.7436], ["Dy", 0.8676, 0.4768, 0.7225], ["O", 0.7692, 0.4057, 0.6691], ["Dy", 0.3506, 0.2298, 0.8442], ["O", 0.6957, 0.7355, 0.8912], ["O", 0.8709, 0.6628, 0.9503], ["O", 0.0719, 0.7849, 0.5638], ["O", 0.528, 0.545, 0.5204], ["Dy", 0.4891, 0.9842, 0.8134], ["Dy", 0.9279, 0.6915, 0.5679], ["Dy", 0.2552, 0.8463, 0.7886], ["O", 0.3722, 0.9306, 0.5946], ["O", 0.2778, 0.1884, 0.5353], ["O", 0.8325, 0.6267, 0.6926], ["O", 0.9491, 0.5732, 0.7658], ["O", 0.2664, 0.3161, 0.894], ["Dy", 0.3675, 0.6071, 0.7456], ["O", 0.9257, 0.1815, 0.665], ["O", 0.4302, 0.1375, 0.794], ["Dy", 0.5464, 0.8234, 0.9008], ["O", 0.0279, 0.9347, 0.8178], ["Dy", 0.9118, 0.238, 0.8995], ["Dy", 0.6301, 0.583, 0.9116], ["O", 0.1135, 0.6629, 0.6776], ["O", 0.3558, 0.2206, 0.9559], ["O", 0.5088, 0.0791, 0.5076]]}, "definitions": "The barrier for holes is the channel's valence edge less the insulator's, and that for electrons is the insulator's conduction edge less the channel's. By our own rule, the glass's valence edge passes over one filled level for every 20 anions, which in oxides usually puts it 0.2 to 0.7 eV under the highest, and with nitrogen can put it further. Its conduction edge passes over up to as many empty levels that are spread over fewer than ten atoms.", "notes_on_the_results": {"caveats": ["The channel has next to no gap in this calculation, and any that the real one has would lower the barrier for electrons."]}, "run_times": ["r²SCAN and HSE06 on the channel's crystal in our DFT code (8 atoms): 59 s on 16 vCPUs (AMD EPYC).", "melt, quench and vibrations of the glass with PET-MAD, 6 runs (97 atoms): 783 to 2,592 s each on 4 vCPUs (AMD EPYC, Intel Xeon).", "r²SCAN relaxation of the glass in our DFT code, 6 runs (97 atoms): 137 to 662 s each on 16 vCPUs (AMD EPYC, Intel Xeon).", "levels of the glass in our DFT code, once with HSE06 and twice with dielectric-dependent PBE0, 6 runs (97 atoms): 318 to 1,573 s each on 16 vCPUs (Intel Xeon).", "melt and quench of the insulator on the channel with PET-MAD, 10 runs (271 atoms): 553 to 1,499 s each on 16 vCPUs (AMD EPYC, Intel Xeon).", "r²SCAN relaxation of the stack in our DFT code, 10 runs (271 atoms): 380 to 994 s each on 16 vCPUs (Intel Xeon)."]}